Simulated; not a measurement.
{"formula": "TiMnGaC", "space_group": "P-3m1", "property": "relaxed structure and formation energy", "method": {"name": "r²SCAN", "program": "dft", "known_error": "On magnetic metals in our tests, it missed measured formation enthalpies by 0.08 eV per atom and volumes by 2% on average. Its competing phases and elements may have used any of our builds. Put on one zero, their energies agreed within 0.13 meV per atom in nine of ten, but about one magnetic run in fifty ended in another state."}, "notes": ["A learned potential took the relaxation's first steps, and DFT finished it. No distortion of lower symmetry was looked for, except any that an order of spins or orbitals brings, so the crystal may be unstable against one.", "The hull is built from a list of measured and predicted phases of these elements, in the same method. Most of those were relaxed by a learned potential and then loosely by DFT, which in a few left the potential's cell as it was.", "In our tests the cohesive energies of 22 transition metals missed by 0.4 eV per atom on average, and a compound carries its elements' errors in proportion.", "The states at the Fermi level are averaged over about 0.1 eV.", "A label such as C1 counts that element's sites, in the structure's order.", "Our list of phases has no other structure of this formula, so none was compared.", "r²SCAN can give a metal moments that are too large, or that the real one lacks, and can choose the wrong order."], "caution": "Some of these results are doubtful; see the notes after them.", "structure": {"cell": {"a": 3.002, "c": 12.85}, "sites": [["Ti", "2d", "1/3", "2/3", 0.0902], ["Mn", "2d", "1/3", "2/3", 0.4203], ["Ga", "2d", "1/3", "2/3", 0.7399], ["C", "1a", 0, 0, 0], ["C", "1b", 0, 0, 0.5]], "relaxed_in": "r²SCAN", "before_relaxation": {"source": "a calculated one from the Open Quantum Materials Database", "space_group": "P-3m1", "cell": {"a": 3.01, "c": 12.841}, "sites": [["Ti", "2d", "1/3", "2/3", 0.0907], ["Mn", "2d", "1/3", "2/3", 0.4229], ["Ga", "2d", "1/3", "2/3", 0.7374], ["C", "1a", 0, 0, 0], ["C", "1b", 0, 0, 0.5]]}}, "values": {"formation_energy_eV_per_atom": -0.503, "energy_above_hull_meV_per_atom": 105, "cohesive_energy_eV_per_atom": 5.09, "band_gap_eV": 0.0, "states_at_fermi_level_per_eV_per_atom": 0.26, "unenhanced_sommerfeld_coefficient_mJ_per_K2_per_mol_of_atoms": 0.61, "density_g_per_cm3": 6.11, "volume_Å3_per_atom": 12.54, "magnetic_order": "antiferromagnetic", "kind_of_order_is_decided_in_this_method": false, "net_moment_μB_per_formula_unit": 0.0, "dimensions_of_bonding": 3, "is_polar": false, "nearest_neighbours_Å": {"Mn–C": 2.01, "Ti–C": 2.09, "Mn–Ga": 2.69}, "neighbours": {"Ti": "3 C at 2.09 Å, 3 Ga at 2.79 Å and 9 Ti (3 at 2.89 and 6 at 3.00 Å)", "Mn": "3 C at 2.01 Å, 9 Mn (3 at 2.68 and 6 at 3.00 Å) and 3 Ga at 2.69 Å", "Ga": "3 Mn at 2.69 Å, 3 Ti at 2.79 Å and 6 Ga at 3.00 Å [anticuboctahedron]", "C1": "6 Ti at 2.09 Å [CTi₆ octahedron]", "C2": "6 Mn at 2.01 Å [CMn₆ octahedron, angles 84 to 96°]"}, "lowest_mixture_of_other_formulas": [{"formula": "TiC", "space_group": "Fm-3m", "share_of_atoms": 0.5, "formation_energy_eV_per_atom": -0.98, "structure_is_from": "the Materials Project"}, {"formula": "MnGa", "space_group": "P4/mmm", "share_of_atoms": 0.5, "formation_energy_eV_per_atom": -0.236, "structure_is_from": "the Materials Project"}], "energy_above_that_mixture_meV_per_atom": 105}, "notes_on_the_results": {"notes": ["Through its 3 C, Ti shares edges with 3 Ti, and corners with 9 Ti (Ti–C–Ti 92 to 180°). Through its 3 C, Mn shares edges with 3 Mn, and corners with 9 Mn (Mn–C–Mn 96 to 180°). That count leaves out Ga.", "The formation energy is relative to ω-Ti (lower in r²SCAN than its usual form), antiferromagnetic δ-Mn (lower in r²SCAN than its usual form), α-Ga and graphite.", "The magnetic order is undecided, since the lowest states are too close to rank with confidence.", "Its electrons could fill whole bands, but these overlap the next by at least 1.92 eV."]}, "run_times": {"relaxation_and_ground_state": ["The learned potential PET-OMat, first guess at the structure, which DFT may not use (8 atoms): 7 s on 4 vCPUs (Intel Xeon).", "r²SCAN single point, 9 runs: from 10 s (8 atoms, 128 k-points, spin-polarised) to 41 s (8 atoms, 432 k-points, spin-polarised, light settings) on 4 vCPUs (Intel Xeon), summing to 3.6 min.", "r²SCAN single point, 18 runs (spin-polarised): from 6 s (16 atoms, 225 k-points, light settings) to 38 s (32 atoms, 224 k-points) on 16 vCPUs, summing to 6.0 min.", "r²SCAN relaxation, 5 runs (spin-polarised): from 8 s (8 atoms, 441 k-points, 7 steps) to 86 s (32 atoms, 100 k-points, 7 steps) on 16 vCPUs, summing to 3.4 min.", "r²SCAN single point with band energies (16 atoms, 512 k-points, bands at 122 k-points, spin-polarised): 41 s on 16 vCPUs (Intel Xeon).", "Together these used 2.9 vCPU-hours."]}}